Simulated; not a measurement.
{"formula": "Na2MnCl6", "space_group": "R-3", "property": "electric field gradients and quadrupole couplings", "method": {"name": "r²SCAN+U+rVV10 (U = 1.7 eV on Mn)", "program": "dft", "known_error": "In our tests on 74 crystals, none a known magnet or with a U, 83 quadrupole couplings lay typically 10% from the measured ones, but small ones can be far off, and in four salts with nearly degenerate d orbitals Fe's Mössbauer splittings were mostly 1.6 to 3 times too large."}, "notes": ["The gradients are for atoms at rest. Vzz is the tensor's principal value of largest size. A coupling is the size of eQVzz/h, for the isotope's tabulated quadrupole moment Q (Stone, IAEA, INDC(NDS)-0833, 2021).", "The gradients are those of the magnetic state, whose order, uneven filling of the orbitals or slight distortion can give a site a gradient or an asymmetry that the structure's symmetry forbids. Where it makes a site's atoms differ, the largest is given. An NQR line leaves out the hyperfine field of that order, which would split it.", "The remaining notes are on the crystal's structure and ground state.", "In our tests on five chlorides and bromides, the gap in r²SCAN with a U was up to 1.5 eV too narrow.", "r²SCAN+U+rVV10 can choose the wrong magnetic order, or give one to a crystal that really has none."], "structure": {"cell": {"a": 6.613, "c": 16.183}, "sites": [["Na", "6c", 0, 0, 0.299], ["Mn", "3a", 0, 0, 0], ["Cl", "18f", 0.0541, 0.307, 0.0818]], "relaxed_in": "r²SCAN+U+rVV10 (U = 1.7 eV on Mn)", "starting_structure": "a calculated one, made by putting other elements into a structure from the Materials Project or the Crystallography Open Database and relaxing it with the learned potential PET-OMat"}, "values": {"sites": {"Na": {"Vzz_1e21_V_per_m2": 0.44, "asymmetry": 0.0, "isotope": "23Na", "quadrupole_coupling_size_MHz": 1.11, "highest_NQR_line_MHz": 0.554}, "Mn": {"Vzz_1e21_V_per_m2": -0.039, "asymmetry": 0.0, "isotope": "55Mn", "quadrupole_coupling_size_MHz": 0.311, "highest_NQR_line_MHz": 0.093}, "Cl": {"Vzz_1e21_V_per_m2": 19.1, "asymmetry": 0.04, "Vzz_axis": "towards a neighbouring Mn", "isotope": "35Cl", "quadrupole_coupling_size_MHz": 37.6, "highest_NQR_line_MHz": 18.8}}}, "ground_state": {"method": "r²SCAN+U+rVV10", "program": "dft", "energy_above_hull_meV_per_atom": 14, "magnetic_order": "ferromagnetic"}, "notes_on_the_results": {"notes": ["Among the atoms of Cl, Vzz lies along 3 different directions.", "By Löwdin's projections, Cl's p orbital along the axis of Vzz holds 1.62 electrons, and the two across it 1.94 each on average. These counts move charge from anions to cations, so they compare only between sites with like neighbours, and to about 0.03 electron. In our tests such counts followed large changes of a gradient, but not always those of about 10%.", "The remaining notes are on the crystal's structure and ground state.", "The crystal lies 14 meV per atom above another structure of this formula, one from Alexandria in space group P2_1/c."]}, "run_times": {"this_property": ["r²SCAN+U+rVV10 single point with electric field gradients (9 atoms, 256 k-points, spin-polarised): 21 s on 16 vCPUs (Intel Xeon).", "r²SCAN+U+rVV10 single point (9 atoms, 256 k-points, spin-polarised): 13 s on 16 vCPUs (Intel Xeon).", "Together these used 9.1 vCPU-minutes."]}}